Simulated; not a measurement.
{"formula": "BaGa2Sn2", "space_group": "I4/mmm", "property": "relaxed structure and formation energy", "method": {"name": "r²SCAN", "program": "dft", "known_error": "On alloys and other crystals with few anions or none in our tests, it missed measured formation enthalpies by 0.05 eV per atom and volumes by 1.5% on average. Its competing phases and elements may have used any of our builds. Put on one zero, their energies agreed within 0.13 meV per atom in nine of ten, but about one magnetic run in fifty ended in another state."}, "notes": ["A learned potential took the relaxation's first steps, and DFT finished it. No distortion of lower symmetry was looked for, except any that an order of spins or orbitals brings, so the crystal may be unstable against one.", "The values with spin–orbit coupling rest on a further run, with no atom moved. All the others leave it out.", "The hull is built from a list of measured and predicted phases of these elements, in the same method. Most of those were relaxed by a learned potential and then loosely by DFT, which in a few left the potential's cell as it was.", "The states at the Fermi level are averaged over about 0.1 eV.", "The formation energy is relative to bcc Ba, α-Ga and grey Sn.", "r²SCAN puts grey tin, the reference for Sn, about 0.1 eV per atom too far below white tin, the metal (against the real difference in Mehl et al., arXiv:2010.07168). So a metal's formation energy can be about 0.1 eV too high for each Sn atom, as our fit to measured intermetallics also finds, with a wide scatter. That changes its energy above the hull only where elemental Sn is a competing phase."], "values": {"formation_energy_eV_per_atom": -0.411, "energy_above_hull_meV_per_atom": 52, "cohesive_energy_eV_per_atom": 3.26, "band_gap_eV": 0.0, "states_at_fermi_level_per_eV_per_atom": 0.35, "unenhanced_sommerfeld_coefficient_mJ_per_K2_per_mol_of_atoms": 0.82, "density_g_per_cm3": 6.17, "volume_Å3_per_atom": 27.68, "magnetic_order": "none", "formation_energy_with_spin_orbit_eV_per_atom": -0.411, "band_gap_with_spin_orbit_eV": 0.0, "states_at_fermi_level_with_spin_orbit_per_eV_per_atom": 0.34, "dimensions_of_bonding": 3, "is_polar": false, "nearest_neighbours_Å": {"Ga–Sn": 2.82, "Ba–Ga": 3.68}, "neighbours": {"Ba": "8 Ga at 3.68 Å and 10 Sn (2 at 3.83 and 8 at 3.90 Å)", "Ga": "4 Sn at 2.82 Å, 4 Ga at 3.62 Å and 4 Ba at 3.68 Å", "Sn": "4 Ga at 2.82 Å, 1 Sn at 2.91 Å and 5 Ba (1 at 3.83 and 4 at 3.90 Å)"}, "lowest_mixture_of_other_formulas": [{"formula": "BaGa4", "space_group": "I4/mmm", "share_of_atoms": 0.5, "formation_energy_eV_per_atom": -0.509, "structure_is_from": "the Materials Project"}, {"formula": "BaSn2", "space_group": "P-3m1", "share_of_atoms": 0.3, "formation_energy_eV_per_atom": -0.696, "structure_is_from": "the Materials Project"}, {"formula": "Sn", "share_of_atoms": 0.2}], "energy_above_that_mixture_meV_per_atom": 52}, "structure": {"cell": {"a": 5.116, "c": 10.574}, "sites": [["Ba", "2a", 0, 0, 0], ["Ga", "4d", 0, 0.5, 0.25], ["Sn", "4e", 0, 0, 0.3625]], "relaxed_in": "r²SCAN", "before_relaxation": {"source": "a calculated one from the Alexandria database", "space_group": "I4/mmm", "cell": {"a": 5.161, "c": 10.722}, "sites": [["Ba", "2a", 0, 0, 0], ["Ga", "4d", 0, 0.5, 0.25], ["Sn", "4e", 0, 0, 0.3629]]}}, "notes_on_the_results": {"notes": ["Another structure of this formula, one from Alexandria in space group I4/mmm too but with its atoms arranged differently, lies 18 meV per atom below the crystal. That structure has a formation energy of −0.428 eV per atom and 26.9 Å³ per atom, and is listed with 5 atoms in its primitive cell. On its own mesh of k-points, that structure's gap is zero in r²SCAN.", "No moments survive from a start with parallel spins."]}, "run_times": {"relaxation_and_ground_state": ["The learned potential PET-MAD, first guess at the structure, which DFT may not use (5 atoms): 11 s on 4 vCPUs (AMD EPYC).", "r²SCAN single point, 4 runs (5 atoms): from 6 s (245 k-points, light settings) to 13 s (245 k-points, spin-polarised, light settings) on 4 vCPUs (Intel Xeon), summing to 35 s.", "r²SCAN relaxation, 2 runs (5 atoms): 18 s (600 k-points, 4 steps) and 39 s (288 k-points, 5 steps) on 4 vCPUs (Intel Xeon).", "r²SCAN single point with band energies (5 atoms, 400 k-points, bands at 153 k-points): 22 s on 4 vCPUs (Intel Xeon).", "r²SCAN single point with density of states (5 atoms, 147 k-points, 1,176-point k-mesh for the density of states): 11 s on 4 vCPUs (Intel Xeon).", "r²SCAN+SOC single point with density of states (5 atoms, 147 k-points, 1,176-point k-mesh for the density of states): 16 s on 16 vCPUs (Intel Xeon).", "Together these used 13 vCPU-minutes."]}}